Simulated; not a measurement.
{"formula": "CaHPO4·2H2O", "space_group": "Cc", "property": "effective masses", "method": {"name": "r²SCAN+rVV10 without spin–orbit coupling or phonons, as the bare bands' conductivity masses, averaged over each edge's carriers at 300 K", "program": "The DFT code and BoltzTraP2 26.3.1", "known_error": "We have no test on bands as narrow as its holes', whose masses depend strongly on the functional, and whose real carriers often hop as small polarons, while in our tests the electrons' masses of 12 semiconductors were 8% off HSE06's."}, "notes": ["A carrier's mass is the harmonic mean over directions.", "The distance to the next band is the least at one k-point, among the states within 0.1 eV of the edge.", "Values are capped at 50 mₑ. A heavier mass is only rough, and the interpolation's noise can make it far too light.", "Coordinates of k are in the reciprocal axes of the conventional cell.", "The remaining notes are on the crystal's structure and ground state.", "The gap in r²SCAN+rVV10 is typically 20 to 30% too narrow, by our tests."], "structure": {"cell": {"a": 6.279, "b": 15.057, "c": 5.773, "beta": 119.43}, "sites": [["Ca", "4a", 0, 0.171, 0], ["H", "4a", 0.0973, 0.4341, 0.0972], ["H", "4a", 0.2435, 0.0867, 0.5341], ["H", "4a", 0.2494, 0.0079, 0.3588], ["H", "4a", 0.2663, 0.4874, 0.753], ["H", "4a", 0.2919, 0.3296, 0.8895], ["P", "4a", 0.4823, 0.1771, 0.9857], ["O", "4a", 0.0731, 0.2822, 0.3099], ["O", "4a", 0.2199, 0.3683, 0.7276], ["O", "4a", 0.2475, 0.0732, 0.3688], ["O", "4a", 0.2622, 0.4482, 0.2377], ["O", "4a", 0.2879, 0.1059, 0.8517], ["O", "4a", 0.387, 0.2472, 0.1061]], "relaxed_in": "r²SCAN+rVV10", "starting_structure": "a measured one, of the deuterated compound, from the Crystallography Open Database"}, "values": {"electron_mass_mₑ": 0.51, "electron_masses_by_direction_mₑ": {"at 5° from [101]": 0.48, "along b": 0.51, "along [10−1]": 0.54}, "electron_mass_within_layers_mₑ": 0.51, "electron_density_of_states_mass_mₑ": 0.5, "effective_density_of_conduction_states_at_300_K_per_cm3": 9e+18, "conduction_bottom_at": "Γ", "distance_to_the_next_conduction_band_eV": 1.78, "hole_mass_mₑ": 12, "hole_masses_by_direction_mₑ": {"at 13° from c": 5.0, "at 13° from the normal to the bc plane": 20, "along b": "over 50"}, "hole_mass_within_layers_mₑ": 8.0, "hole_density_of_states_mass_mₑ": 16, "effective_density_of_valence_states_at_300_K_per_cm3": 1.6e+21, "valence_top_at": "near k = (0.19, 0.83, −0.1)", "distance_to_the_next_valence_band_eV": 0.0}, "ground_state": {"method": "r²SCAN+rVV10", "program": "dft", "energy_above_hull_meV_per_atom": 0, "magnetic_order": "none"}, "notes_on_the_results": {"notes": ["Holes, whose edge lies at a point near k = (0.19, 0.83, −0.1): 5.01 mₑ at 13° from c, 19.7 at 13° from the normal to the bc plane and 190 along b, with a harmonic mean of 11.7. Within the layers the mass runs from 5.01 mₑ at 13° from c to 19.7 at 13° from the normal to the bc plane, with a harmonic mean of 7.99. Their density-of-states mass, with all bands and valleys, is 15.8 mₑ. At the edge's own wavevector, the next band lies 0.11 eV lower. Among the states within 0.1 eV of the edge, that vertical distance falls to zero."]}, "run_times": {"this_property": ["r²SCAN+rVV10 single point with band energies, 5 runs (26 atoms, 40 k-points): from 8 s (bands at 75 k-points) to 32 s (bands at 320 k-points) on 16 vCPUs (AMD EPYC), summing to 1.7 min.", "r²SCAN+rVV10 single point with band energies (26 atoms, 40 k-points, bands at 1 k-point): 10 s on 4 vCPUs (AMD EPYC).", "BoltzTraP2, band interpolation and Boltzmann transport (26 atoms, 5 bands, 492 irreducible k-points): 6 s on 4 vCPUs (AMD EPYC).", "Together these used 29 vCPU-minutes."]}}